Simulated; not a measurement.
{"formula": "Ti3Sn7O20", "space_group": "Cmmm", "property": "point defect", "of": {"defect": "interstitial Ti"}, "method": {"name": "r²SCAN supercell at one k-point, searched from several starting structures in PBEsol, relaxed in VASP, given its energies by single points in our DFT code, corrected for its size, and set against HSE06's band edges", "program": "VASP 6.6.1 for the supercells' structures, with our DFT code for their energies, our DFT code for the band edges and the permittivity, and pydefect 0.10.1 for the correction", "known_error": "This sort of defect wasn't checked systematically, but donors' levels deeper than 0.1 eV were 0.4 eV from measured ones on average, and anion vacancies' 0.6 eV; formation energies were 0.5 eV off for Schottky and Frenkel pairs, nearly all in halides, and a like calculation of neutral oxygen vacancies was 0.8 eV off. All those tests but the oxygen vacancies' had VASP's energies for the supercells, and not our DFT code's. The cells weren't relaxed again in our DFT code, which would usually change the energies only slightly. A capture's relaxation and emission peak are more sensitive to that."}, "notes": ["Charges from +4 to +2 were calculated, in a supercell of 120 atoms whose images lie 9.4 Å apart. There, at one mean-value k-point, away from Γ, VASP relaxed ten defect structures with PBEsol, and then, with r²SCAN, the best at each charge that the defect held. A relaxation stops, often at its first step in the second functional, once it is predicted to gain under 4 meV more in the first or 8 meV in the second, and that gain is counted. One that runs out of steps may have up to 50 meV left. The size correction (after Kumagai and Oba) uses a static permittivity of 20 to 23 by axis.", "Where Ti has a partly filled d or f shell, its levels are less sure, since r²SCAN misplaces such a shell.", "The remaining notes are on the crystal's structure and ground state.", "The gap in r²SCAN is typically 20 to 30% too narrow, by our tests."], "caution": "Some of these results are doubtful; see the notes after them.", "structure": {"cell": {"a": 6.657, "b": 6.662, "c": 15.678}, "sites": [["Ti", "2a", 0, 0, 0], ["Ti", "4l", 0, 0.5, 0.2995], ["Sn", "2c", 0.5, 0, 0.5], ["Sn", "4k", 0, 0, 0.1993], ["Sn", "4k", 0, 0, 0.3975], ["Sn", "4l", 0, 0.5, 0.0995], ["O", "4h", 0.1942, 0, 0.5], ["O", "4i", 0, 0.2972, 0], ["O", "8n", 0, 0.3088, 0.2032], ["O", "8n", 0, 0.3092, 0.3955], ["O", "8o", 0.1912, 0, 0.0959], ["O", "8o", 0.2029, 0, 0.2987]], "relaxed_in": "r²SCAN", "starting_structure": "a calculated one from the Materials Project"}, "values": {"host_band_gap_eV": 3.7, "stable_charges": [4, 3, 2, 1], "further_charges_may_be_stable": true, "transition_levels": [{"charges": "+4/+3", "above_valence_band_eV": 2.38, "below_conduction_band_eV": 1.33}, {"charges": "+3/+2", "above_valence_band_eV": 2.84, "below_conduction_band_eV": 0.87}, {"charges": "+2/+1", "above_valence_band_eV": null, "below_conduction_band_eV": null}], "formation_energy_with_fermi_level_at_valence_band_top_eV": {"+4": -7.53, "+3": -5.15, "+2": -2.31, "+1": null}, "formation_energy_with_fermi_level_in_mid_gap_eV": -0.12, "growth_for_these_energies": {"favours_the_defect": "most", "chemical_potentials_from_elements_at_0_K_eV": {"Ti": -4.37}, "in_equilibrium_with": ["the phases into which the crystal would decompose, in its place", "elemental Sn", "solid SnO₂ from the Materials Project", "solid TiO₂ from the Materials Project"]}, "opposite_growth": {"chemical_potentials_from_elements_at_0_K_eV": {"Ti": -7.78}, "in_equilibrium_with": ["the phases into which the crystal would decompose, in its place", "O₂ gas at 1000 K and 1 bar", "solid TiO₂ from the Materials Project"], "adds_to_formation_energy_eV": 3.41}, "unpaired_electrons": {"+4": 0, "+3": 1, "+2": 0}, "capture_of_a_carrier": {"charge_before": 3, "captures": "hole", "zero_phonon_line_eV": 2.38, "relaxation_energy_eV": 0.99, "mean_phonon_energy_meV": null, "huang_rhys_factor": null, "classical_barrier_to_nonradiative_capture_eV": null, "emission_peak_if_radiative_eV": 1.39, "emission_width_at_300_K_eV": 0.68}}, "ground_state": {"method": "r²SCAN", "program": "our DFT code", "energy_above_hull_meV_per_atom": 30, "magnetic_order": "none"}, "notes_on_the_results": {"notes": ["Aligned by the mean electrostatic potential, HSE06's valence-band top lies 0.82 eV below r²SCAN's, and its conduction-band bottom 0.52 eV above r²SCAN's, whose gap is 2.37 eV with the supercell's settings. These values leave out spin–orbit coupling, which hardly changes the ground state's gap. Unless it is said below, a deep level stays put while those edges move, so its depth changes by that edge's shift.", "The formation energies and levels are from single points in our DFT code with r²SCAN, at the same k-point, on the structures that VASP relaxed: the perfect cell's and the defect's at charges of +4, +3 and +2. The elements' energies are our DFT code's too, as the chemical potentials are. The structures, the spins, the orbitals that decide which states count, the band masses and the relaxation that follows a capture are VASP's. So are r²SCAN's own gap and band edges above, and the energy by which the perfect crystal traps a carrier, which therefore compares only roughly with the energies here.", "The level (+2/+1) isn't settled: at a charge of +1, its electron might trap itself in so polar a crystal, and no distortion that would trap it was calculated. It isn't known whether the defect can turn negative.", "At a charge of +4, it has 6 O at 1.89 to 2.12 Å. At a charge of +3, with one unpaired electron and 55% of the atoms' spin on one Ti, it has 6 O at 1.91 to 2.04 Å. At a charge of +2, it has 6 O at 1.93 to 2.07 Å.", "These energies put the crystal 30 meV per atom above its competing phases of other formulas, which is within the functional's error, so it is taken as level with them, which narrows the chemical potentials' range or fixes them. From its element at 0 K, whatever else that would form, it costs 4.37 eV less.", "At a charge of +3 the defect can capture a hole from the valence-band top, which frees 2.38 eV. The atoms then rearrange, by 25.3 amu^½ Å in mass-weighted distance, and give 0.99 eV to phonons, so the emission peaks at 1.39 eV. Of that relaxation, 0.43 eV is the correction for the cell's size, mostly for the ions' polarisation beyond it. The motion and its forces are only those within the cell. An atom moves by 1.5 Å or more, so that distance is too long if a like site lies nearer. By the forces that set off that motion, the phonons' mean energy is 75 meV, and so the Huang–Rhys factor is 13. That makes the band 0.64 eV wide at half its height in the cold, and 0.68 eV at 300 K. The two states' parabolas cross 0.49 eV up, which is the classical barrier to capture without light. Any error in HSE06's gap passes into these energies. One pair of parabolas doesn't describe so long a move, so the phonons' energy, the Huang–Rhys factor and the barrier can't be trusted. This isn't the light of a transition within Ti's own d or f shells, which wasn't calculated. The hole is taken from its band's edge, though by this method it first traps itself in this crystal, by 0.29 eV, which would lower the zero-phonon line by as much. In our tests in GaN, this method's emission peaks were 0.15 to 0.9 eV too low.", "These further numbers aren't settled. With a calculated band mass of 1.6 free-electron masses, a hydrogen-like model would bind the electron at a charge of +1 by roughly 0.18 eV.", "Whether a charge more negative than +1 is stable isn't known, since that turns on an energy that this method can't give.", "These numbers aren't settled, and are only for information. With the Fermi level at the valence-band top, the formation energy came out at 1.21 eV or less at a charge of +1 and 4.87 eV or less at 0. A bound isn't a run's energy, but that of the next charge with a weakly bound carrier added.", "O₂ is taken as no richer than at 1000 K and 1 bar, and all else is at 0 K. With the Fermi level less than 1.88 eV above the valence-band top its energy is below zero, so it would form until it had pushed the Fermi level back.", "The size correction reaches 1.5 eV, so the energy at a charge of +4 is less sure. Each charge's spin was chosen at a k-point that splits degenerate levels, and in PBEsol unless another came close there, so a higher one may be the true one. Only its likeliest places were calculated, so a lower one may have been missed. Only the nearest neighbours are listed, so longer bonds may be left out. In such a compound of Ti, HSE06's gap may be too wide as well as too narrow, and the levels' depths err with it. The edges' error also passes into the formation energies of charged states, and of those with a shallow or localised carrier."]}, "run_times": {"this_property": ["Our DFT code, r²SCAN single point, 5 runs: from 15 s (30 atoms, 32 k-points) to 2.1 min (121 atoms, 1 k-point, charged cell) on 4 vCPUs (Intel Xeon), summing to 8.1 min.", "Our DFT code, HSE06 single point with band energies (30 atoms, 36 k-points, bands at 2 k-points): 78 s on 16 vCPUs (AMD EPYC 9R45).", "Our DFT code, r²SCAN single point with band energies (30 atoms, 50 k-points, bands at 4 k-points): 11 s on 4 vCPUs (AMD EPYC 9R45).", "Our DFT code, r²SCAN DFPT Γ-point phonons, permittivity and Born charges with their ground state (30 atoms, 50 k-points, further k-points of its own for the field's response): 5.3 min on 4 vCPUs (AMD EPYC 9R45).", "pydefect, finite-size charge corrections, 15 runs: 2 to 3 s each on 4 vCPUs, summing to 37 s.", "Its runs, timed or not, include those on the perfect crystal, and any on an element, but not those behind its hull of competing phases."]}}